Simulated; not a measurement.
{"formula": "SrAuIn4", "space_group": "Cmcm", "property": "plasma frequency and Fermi velocity", "method": {"name": "r²SCAN", "program": "The DFT code and BoltzTraP2 26.3.1", "known_error": "In our tests on 28 metals, its plasma frequencies missed the measured ones by 13% in the median and were mostly too high, most of all in the magnets Fe and FeSn, at 1.7 and 2.6 times the measured."}, "notes": ["BoltzTraP2 interpolated the bands from 5800 irreducible k-points. The sums over the Fermi surface are at 300 K, without spin–orbit coupling. The plasma frequency is Drude's, unscreened. All electrons are taken to have one mean free path λ, which isn't calculated. Correlations that make electrons heavier are left out."], "structure": {"cell": {"a": 4.64, "b": 17.241, "c": 7.688}, "sites": [["Sr", "4c", 0, 0.3746, 0.25], ["Au", "4c", 0, 0.7261, 0.25], ["In", "4a", 0, 0, 0], ["In", "4c", 0, 0.5643, 0.25], ["In", "8f", 0, 0.18, 0.0512]], "relaxed_in": "r²SCAN", "starting_structure": "a calculated one from the Alexandria database"}, "values": {"plasma_frequency_eV": 4.63, "rms_fermi_velocity_1e5_m_per_s": 8.51, "resistivity_times_mean_free_path_1e-16_ohm_m2": 21.2, "lowest_plasma_frequency_eV": 4.33, "highest_plasma_frequency_eV": 5.07, "resistivity_times_mean_free_path_along_best_axis_1e-16_ohm_m2": 19.1, "resistivity_times_mean_free_path_along_worst_axis_1e-16_ohm_m2": 23.5}, "ground_state": {"method": "r²SCAN", "program": "dft", "energy_above_hull_meV_per_atom": 12, "magnetic_order": "none"}, "notes_on_the_results": {"notes": ["The plasma frequency is 5.07 eV along a, 4.47 along c and 4.33 along b, with a root mean square of 4.63. On their own k-mesh, these sums have 0.29 states per eV and atom at the Fermi level.", "The resistivity times λ is 19.1 × 10⁻¹⁶ Ω m² along a, 21.4 along c and 23.5 along b, with a harmonic mean of 21.2."]}, "run_times": {"this_property": ["r²SCAN single point with band energies, 4 runs (12 atoms, 160 k-points): from 22 s (bands at 56 k-points) to 56 s (bands at 320 k-points) on 4 vCPUs, summing to 2.6 min.", "r²SCAN single point with band energies, 10 runs (12 atoms, 160 k-points): from 14 s (bands at 320 k-points) to 65 s (bands at 1,450 k-points) on 16 vCPUs (AMD EPYC), summing to 6.3 min.", "r²SCAN single point with band energies (12 atoms, 160 k-points, bands at 320 k-points): 4 s on one H100 GPU.", "BoltzTraP2, band interpolation and Boltzmann transport, 5 runs (12 atoms, 7 bands): from 7 s (56 irreducible k-points) to 31 s (2,100 irreducible k-points) on 4 vCPUs (AMD EPYC), summing to 68 s.", "BoltzTraP2, band interpolation and Boltzmann transport (12 atoms, 7 bands, 5,800 irreducible k-points): 1.9 min on 32 vCPUs (Intel Xeon).", "Together these used 3.0 vCPU-hours and 4 s of an H100."]}}